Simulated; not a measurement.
{"formula": "Hf4CoAu", "space_group": "P4/mmm", "property": "orbital make-up of the electronic states", "method": {"name": "r²SCAN, with Löwdin's projections of the states", "program": "our DFT code", "known_error": "In our tests on 61 crystals, our DFT code and VASP agreed within 0.05 eV on a centre and 1 point on a share nine times in ten, but another choice of orbitals often changes a share by 10 to 60% of itself, and typically moves a centre by 0.1 eV, or by 0.3 for an early metal's d and 0.7 for a metal's p."}, "notes": ["Our DFT code projects the states on free atoms' orbitals, made orthogonal by Löwdin's method, and our own script averages over energy, so counts and shares are approximate.", "A shell's centre is the mean energy of the middle 80% of its filled states, over all its element's atoms, and its marks are the means around their 10% and 90% points. Its count includes its share of the bonds, so a formally empty shell has one too.", "Energies are from the Fermi level, and states are counted down to −12 eV, or −17 for Hf 5d. A shell may have gaps between its marks, so its centre is a mean and needn't be a level. Weight in a distant band can pull a mark far out, and the centre too.", "Densities of states are of both spins, and are converged to about 5%, except beside narrow peaks and in dips. Those at the Fermi level are averaged over about 0.1 eV, so beside a steep edge they take in its tail.", "The rest of the states lies in shells that aren't named, such as most elements' outer s, or in no orbital, as between the atoms. Most metals' empty p shells aren't projected on, so their neighbours' counts and shares take in part of that weight.", "These states are calculated without spin–orbit coupling, which would split Au 5d and Hf 5d.", "The remaining notes are on the crystal's structure and ground state.", "r²SCAN puts the magnetic metals Cr, Fe and Co too low in energy beside many of their compounds, so one that has been made can seem unstable, most of all where that element is among its competing phases.", "r²SCAN can give a metal moments that are too large, or that the real one lacks, and can choose the wrong order."], "caution": "The crystal's structure or ground state is in some doubt; see the notes after the results.", "structure": {"cell": {"a": 3.19, "c": 11.225}, "sites": [["Hf", "2g", 0, 0, 0.3281], ["Hf", "2h", 0.5, 0.5, 0.1422], ["Co", "1a", 0, 0, 0], ["Au", "1d", 0.5, 0.5, 0.5]], "relaxed_in": "r²SCAN", "starting_structure": "a guess, made by putting other elements into a structure that a learned potential had relaxed, and scaling its cell"}, "values": {"filled_shells": {"Hf 5d": {"electrons_per_atom": 3.1, "centre_eV": -1.74, "lower_mark_eV": -4.6, "upper_mark_eV": -0.4}, "Co 3d": {"electrons_per_atom": 7.8, "centre_eV": -2.24, "lower_mark_eV": -3.6, "upper_mark_eV": -1.1}, "Au 5d": {"electrons_per_atom": 9.5, "centre_eV": -5.33, "lower_mark_eV": -6.2, "upper_mark_eV": -3.7}}, "states_at_the_fermi_level_per_eV_per_atom": 0.65, "mean_states_per_eV_per_atom_in_ranges_from_the_fermi_level": {"−1.5 to 0 eV": 1.01, "−0.3 to 0 eV": 0.68, "0 to 0.3 eV": 0.53, "0 to 1.5 eV": 0.64}, "shares_at_the_fermi_level_percent": {"Hf 5d": 65, "Co 3d": 13, "Au 5d": 2, "the rest": 20}, "states_at_the_fermi_level_per_eV_per_atom_of_its_element": {"Hf 5d": 0.63, "Co 3d": 0.5, "Au 5d": 0.09}}, "ground_state": {"method": "r²SCAN", "program": "our DFT code", "energy_above_hull_meV_per_atom": 24, "magnetic_order": "antiferromagnetic", "kind_of_order_is_decided_in_this_method": false}, "notes_on_the_results": {"notes": ["Within 1.5 eV of the Fermi level the density of states, per eV and atom and averaged over about 0.1 eV, is highest (1.46) at −0.65 eV. It stays above half of that from −2.63 to −0.23 eV, which reaches beyond those 1.5 eV. Within 1.5 eV of the Fermi level it is lowest (0.34) at +0.50 eV.", "The remaining notes are on the crystal's structure and ground state.", "The magnetic order is undecided, since the lowest states are too close to rank with confidence."]}, "run_times": {"this_property": ["Our DFT code, r²SCAN single point with density of states (12 atoms, 363 k-points, 1,323-point k-mesh for the density of states, spin-polarised): 61 s on 16 vCPUs (AMD EPYC)."]}}